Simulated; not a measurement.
{"formula": "CsGeBr3", "space_group": "R3m", "property": "cell", "units": {"volume": "Å³ per atom", "a": "Å", "c": "Å"}, "notes": ["A calculated cell leaves out zero-point and thermal expansion, unless its method names them.", "The starting structure is a calculated one from the Materials Project, with 5 atoms in the primitive cell.", "A method without structure_from relaxed the crystal itself. Its time sums all of its runs on this crystal, with any search of magnetic orders. A method with structure_from starts from that ground state, whose runs its time leaves out, and so does one with relaxed_again_from, which then relaxes the crystal by its own method. Runs on elements and free atoms, which many crystals share, are mostly left out too. Machines differ, so like runs' times can differ severalfold. K-points are counted before symmetry."], "calculated": {"the local density approximation": [{"method": "LDA", "program": "our DFT code", "values": {"volume": 31.21, "a": 7.613, "c": 9.328}, "vCPU_hours": 0.062, "longest_run": "Our DFT code, LDA relaxation (5 atoms, 256 k-points, 9 steps): 16 s on 4 vCPUs (AMD EPYC)", "notes_on_the_results": {"notes": ["Its relaxed structure has space group Pm-3m, to within 0.1 Å."]}}], "GGAs": [{"method": "AM05", "program": "VASP 6.6.1", "values": {"volume": 36.54, "a": 7.932, "c": 10.057}}, {"method": "BLYP", "program": "our DFT code", "caution": "Some of these results are doubtful; see the notes after them.", "values": {"volume": 46.29, "a": 8.17, "c": 12.011}, "vCPU_hours": 0.042, "longest_run": "Our DFT code, BLYP relaxation (5 atoms, 54 k-points, 11 steps): 11 s on 4 vCPUs (AMD EPYC)", "notes_on_the_results": {"notes": ["Its relaxation moved far from the starting structure, so its bonding may differ from the real crystal's."]}}, {"method": "PBE", "program": "VASP 6.6.1", "values": {"volume": 38.23, "a": 8.027, "c": 10.277}}, {"method": "PBE", "program": "our DFT code", "values": {"volume": 38.23, "a": 8.029, "c": 10.273}, "vCPU_hours": 0.037, "longest_run": "Our DFT code, PBE relaxation (5 atoms, 256 k-points, 6 steps): 11 s on 4 vCPUs (AMD EPYC)"}, {"method": "PBEsol", "program": "our DFT code", "values": {"volume": 33.65, "a": 7.767, "c": 9.661}, "vCPU_hours": 0.046, "longest_run": "Our DFT code, PBEsol relaxation (5 atoms, 108 k-points, 7 steps): 11 s on 4 vCPUs (AMD EPYC)"}, {"method": "PBEsol", "program": "VASP 6.6.1", "values": {"volume": 33.75, "a": 7.774, "c": 9.673}}, {"method": "revPBE", "program": "our DFT code", "caution": "Some of these results are doubtful; see the notes after them.", "values": {"volume": 48.56, "a": 8.206, "c": 12.489}, "vCPU_hours": 0.044, "longest_run": "Our DFT code, revPBE relaxation (5 atoms, 54 k-points, 16 steps): 12 s on 4 vCPUs (AMD EPYC)", "notes_on_the_results": {"notes": ["Its relaxation moved far from the starting structure, so its bonding may differ from the real crystal's."]}}, {"method": "RPBE", "program": "our DFT code", "caution": "Some of these results are doubtful; see the notes after them.", "values": {"volume": 50.22, "a": 8.248, "c": 12.786}, "vCPU_hours": 0.051, "longest_run": "Our DFT code, RPBE relaxation (5 atoms, 54 k-points, 16 steps): 15 s on 4 vCPUs (AMD EPYC)", "notes_on_the_results": {"notes": ["Its relaxation moved far from the starting structure, so its bonding may differ from the real crystal's."]}}], "GGAs with dispersion forces": [{"method": "BEEF-vdW", "program": "VASP 6.6.1", "values": {"volume": 40.48, "a": 8.169, "c": 10.508}}, {"method": "optB86b-vdW", "program": "VASP 6.6.1", "values": {"volume": 34.53, "a": 7.824, "c": 9.77}}, {"method": "optB88-vdW", "program": "VASP 6.6.1", "values": {"volume": 35.11, "a": 7.863, "c": 9.835}}, {"method": "PBE+D3", "program": "our DFT code", "values": {"volume": 34.92, "a": 7.85, "c": 9.816}, "vCPU_hours": 0.048, "longest_run": "Our DFT code, PBE+D3 relaxation (5 atoms, 256 k-points, 6 steps): 11 s on 4 vCPUs (AMD EPYC)"}, {"method": "rev-vdW-DF2", "program": "VASP 6.6.1", "values": {"volume": 34.85, "a": 7.842, "c": 9.815}}, {"method": "revPBE+D3", "program": "our DFT code", "values": {"volume": 35.78, "a": 7.905, "c": 9.918}, "vCPU_hours": 0.038, "longest_run": "Our DFT code, revPBE+D3 relaxation (5 atoms, 256 k-points, 5 steps): 10 s on 4 vCPUs (AMD EPYC)"}, {"method": "rVV10", "program": "VASP 6.6.1", "values": {"volume": 35.26, "a": 7.885, "c": 9.825}}, {"method": "vdW-DF-cx", "program": "VASP 6.6.1", "values": {"volume": 34.17, "a": 7.802, "c": 9.723}}, {"method": "vdW-DF2", "program": "VASP 6.6.1", "values": {"volume": 39.24, "a": 8.108, "c": 10.339}}, {"method": "vdW-DF3-opt2", "program": "VASP 6.6.1", "values": {"volume": 34.26, "a": 7.806, "c": 9.738}}], "meta-GGAs": [{"method": "LAK", "program": "VASP 6.6.1", "values": {"volume": 37.62, "a": 7.952, "c": 10.304}}, {"method": "MS2", "program": "VASP 6.6.1", "values": {"volume": 35.57, "a": 7.89, "c": 9.897}}, {"method": "revTPSS", "program": "VASP 6.6.1", "values": {"volume": 36.58, "a": 7.958, "c": 10.007}}, {"method": "r²SCAN", "program": "our DFT code", "values": {"volume": 36.71, "a": 7.94, "c": 10.085}, "vCPU_hours": 0.048, "longest_run": "Our DFT code, r²SCAN relaxation (5 atoms, 256 k-points, 6 steps): 17 s on 4 vCPUs (AMD EPYC)"}, {"method": "r²SCAN", "program": "VASP 6.6.1", "values": {"volume": 36.72, "a": 7.941, "c": 10.085}}, {"method": "r²SCAN", "program": "ABINIT 10.8.3", "values": {"volume": 36.81, "a": 7.944, "c": 10.102}}, {"method": "r²SCAN+D3", "program": "our DFT code", "values": {"volume": 35.35, "a": 7.857, "c": 9.918}, "vCPU_hours": 0.059, "longest_run": "Our DFT code, r²SCAN+D3 relaxation (5 atoms, 256 k-points, 7 steps): 23 s on 4 vCPUs (AMD EPYC)"}, {"method": "r²SCAN+D4", "program": "our DFT code", "values": {"volume": 35.88, "a": 7.888, "c": 9.987}, "vCPU_hours": 0.049, "longest_run": "Our DFT code, r²SCAN+D4 relaxation (5 atoms, 256 k-points, 7 steps): 14 s on 4 vCPUs (AMD EPYC)"}, {"method": "r²SCAN+rVV10", "program": "our DFT code", "values": {"volume": 34.84, "a": 7.827, "c": 9.849}, "vCPU_hours": 0.049, "longest_run": "Our DFT code, r²SCAN+rVV10 relaxation (5 atoms, 54 k-points, 8 steps): 13 s on 4 vCPUs (AMD EPYC)"}, {"method": "r²SCAN-L", "program": "VASP 6.6.1", "values": {"volume": 36.35, "a": 7.912, "c": 10.058}}, {"method": "SCAN", "program": "VASP 6.6.1", "values": {"volume": 35.21, "a": 7.853, "c": 9.889}}], "hybrid functionals": [{"method": "HSE06", "program": "our DFT code", "values": {"volume": 38.5, "a": 8.022, "c": 10.362}, "vCPU_hours": 0.19, "longest_run": "Our DFT code, HSE06 relaxation (5 atoms, 32 k-points, 8 steps): 22 s on 16 vCPUs (AMD EPYC)"}, {"method": "HSE06", "program": "VASP 6.6.1", "values": {"volume": 37.92, "a": 8.017, "c": 10.217}}, {"method": "HSE06+D3", "program": "our DFT code", "values": {"volume": 34.15, "a": 7.782, "c": 9.767}, "vCPU_hours": 0.27, "longest_run": "Our DFT code, HSE06 single point with band energies (5 atoms, 108 k-points, bands at 1 k-point): 20 s on 16 vCPUs (AMD EPYC)"}, {"method": "HSEsol", "program": "our DFT code", "values": {"volume": 34.71, "a": 7.827, "c": 9.815}, "vCPU_hours": 0.93, "longest_run": "Our DFT code, HSEsol relaxation (5 atoms, 32 k-points, 8 steps): 2.5 min on 16 vCPUs (Intel Xeon)"}, {"method": "PBE0", "program": "our DFT code", "values": {"volume": 38.49, "a": 8.02, "c": 10.362}, "vCPU_hours": 0.19, "longest_run": "Our DFT code, PBE0 relaxation (5 atoms, 32 k-points, 9 steps): 23 s on 16 vCPUs (AMD EPYC)"}, {"method": "r²SCAN0", "program": "our DFT code", "values": {"volume": 37.3, "a": 7.968, "c": 10.175}, "vCPU_hours": 0.17, "longest_run": "Our DFT code, r²SCAN0 relaxation (5 atoms, 32 k-points, 6 steps): 19 s on 16 vCPUs (AMD EPYC)"}, {"method": "r²SCANh", "program": "our DFT code", "values": {"volume": 37.26, "a": 7.967, "c": 10.168}, "vCPU_hours": 0.15, "longest_run": "Our DFT code, r²SCAN relaxation (5 atoms, 256 k-points, 6 steps): 17 s on 4 vCPUs (AMD EPYC)"}]}, "without_a_value": [{"methods": ["B3LYP in our DFT code"], "why": "It gave no result. The structure did not settle into a minimum in B3LYP."}, {"methods": ["OFR2 in VASP"], "why": "Our set-up doesn't run it."}]}